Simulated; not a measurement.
{"formula": "SrCPH6I3", "space_group": "Pm", "property": "effective masses", "method": {"name": "r²SCAN without spin–orbit coupling or phonons, as the bare bands' conductivity masses, averaged over each edge's carriers at 300 K", "program": "The DFT code and BoltzTraP2 26.3.1", "known_error": "In our tests against HSE06 with spin–orbit coupling, r²SCAN's mean masses were 8% off for the electrons of 12 semiconductors and 13% off for the holes of nine, which were mostly too light."}, "notes": ["A carrier's mass is the harmonic mean over directions.", "The distance to the next band is the least at one k-point, among the states within 0.1 eV of the edge.", "Spin–orbit coupling on its heavy atoms can change the masses markedly.", "Coordinates of k are in the reciprocal axes of the conventional cell.", "The remaining notes are on the crystal's structure and ground state.", "The gap in r²SCAN is typically 20 to 30% too narrow, by our tests.", "With spin–orbit coupling a gap in r²SCAN is usually too narrow, so it needn't be nearer the real one than the gap without."], "values": {"electron_mass_mₑ": 0.56, "electron_masses_by_direction_mₑ": {"at 7° from a": 0.51, "at 7° from the normal to the ab plane": 0.57, "along b": 0.62}, "electron_density_of_states_mass_mₑ": 0.54, "effective_density_of_conduction_states_at_300_K_per_cm3": 9.9e+18, "conduction_bottom_at": "Γ", "distance_to_the_next_conduction_band_eV": 0.29, "hole_mass_mₑ": 1.6, "hole_masses_by_direction_mₑ": {"at 4° from [101]": 0.83, "at 4° from [10−1]": 1.7, "along b": 8.0}, "hole_density_of_states_mass_mₑ": 2.1, "effective_density_of_valence_states_at_300_K_per_cm3": 7.5e+19, "valence_top_at": "zone-boundary point k = (0.5, 0, −0.5)", "distance_to_the_next_valence_band_eV": 0.02}, "structure": {"cell": {"a": 6.52, "b": 6.556, "c": 6.51, "beta": 93.92}, "sites": [["Sr", "1a", 0, 0, 0], ["C", "1b", 0.408, 0.5, 0.5825], ["P", "1b", 0.5967, 0.5, 0.3965], ["H", "1b", 0.4861, 0.5, 0.736], ["H", "1b", 0.5039, 0.5, 0.1968], ["H", "2c", 0.3128, 0.3638, 0.5621], ["H", "2c", 0.7231, 0.327, 0.419], ["I", "1a", 0.011, 0, 0.5025], ["I", "1a", 0.5001, 0, 0.0266], ["I", "1b", 0.9802, 0.5, 0.0019]], "relaxed_in": "r²SCAN", "starting_structure": "a calculated one from the Alexandria database"}, "ground_state": {"method": "r²SCAN", "program": "dft", "energy_above_hull_meV_per_atom": 1, "magnetic_order": "none"}, "run_times": {"this_property": ["r²SCAN single point with band energies, 5 runs (12 atoms, 36 k-points): from 10 s (bands at 63 k-points) to 25 s (bands at 320 k-points) on 16 vCPUs (Intel Xeon), summing to 96 s.", "BoltzTraP2, band interpolation and Boltzmann transport (12 atoms, 5 bands, 571 irreducible k-points): 5 s on 4 vCPUs (Intel Xeon).", "Together these used 26 vCPU-minutes."]}}